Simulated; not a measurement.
{"formula": "SrV2F12", "space_group": "P-4m2", "property": "electronic permittivity and Born charges", "method": {"name": "HSE06 perturbation theory, with the ions held, on the structure from r²SCAN+rVV10", "program": "dft", "known_error": "In our tests of HSE06 on 19 crystals without moments, the electronic permittivity was typically 2% from the measured one, and at worst 35% too low."}, "notes": ["The indices and the reflectance, at normal incidence, hold well below the gap and above the vibrations, and the polarisability is by Clausius and Mossotti's relation. A single permittivity is a mean over directions, and the single index and the reflectance follow from the mean electronic permittivity. The principal indices are listed lowest first, and the birefringence is their spread.", "Tensors have x along a and y in the plane of a and b, and a Born tensor is that of the atom at its site's listed position, with a row for each direction of the field. An element's sites are numbered in the structure's order.", "The remaining notes are on the crystal's structure and ground state.", "The gap of a halide in r²SCAN+rVV10 is typically 25 to 35% too narrow, by our tests."], "caution": "Some of these results are doubtful; see the notes after them.", "structure": {"cell": {"a": 5.224, "c": 8.033}, "sites": [["Sr", "1a", 0, 0, 0], ["V", "2g", 0, 0.5, 0.2717], ["F", "2g", 0, 0.5, 0.033], ["F", "2g", 0, 0.5, 0.4843], ["F", "8l", 0.2343, 0.2582, 0.2469]], "relaxed_in": "r²SCAN+rVV10", "starting_structure": "a calculated one, made by putting other elements into a structure from the Materials Project or the Crystallography Open Database and relaxing it with the learned potential PET-OMat"}, "values": {"electronic_permittivity": 2.24, "refractive_index": 1.5, "principal_refractive_indices": [1.488, 1.499, 1.499], "birefringence": 0.011, "reflectance_below_the_gap": 0.039, "electronic_polarisability_Å3_per_formula_unit": 15.3, "electronic_permittivity_tensor": [[2.25, 0, 0], [0, 2.25, 0], [0, 0, 2.21]], "born_charges_e": [{"site": "Sr", "mean": 2.45, "tensor": [[2.45, 0, 0], [0, 2.45, 0], [0, 0, 2.44]]}, {"site": "V", "mean": 4.49, "tensor": [[4.21, 0, 0], [0, 4.86, 0], [0, 0, 4.4]]}, {"site": "F1", "mean": -1.07, "tensor": [[-0.53, 0, 0], [0, -1.06, 0], [0, 0, -1.61]]}, {"site": "F2", "mean": -0.85, "tensor": [[-0.36, 0, 0], [0, -0.4, 0], [0, 0, -1.78]]}, {"site": "F3", "mean": -0.95, "tensor": [[-1.0, 0.57, 0.1], [0.57, -1.29, -0.26], [0, -0.13, -0.56]]}]}, "ground_state": {"method": "r²SCAN+rVV10", "program": "dft", "energy_above_hull_meV_per_atom": 55, "magnetic_order": "none"}, "notes_on_the_results": {"notes": ["The structure's stability wasn't tested in HSE06. In r²SCAN+rVV10 a vibration at Γ is imaginary, at 52i cm⁻¹.", "The remaining notes are on the crystal's structure and ground state.", "The crystal lies 55 meV per atom above another structure of this formula, one built by analogy with a form of MgCr₂F₁₂, in space group P-1."]}, "run_times": {"this_property": ["HSE06 single point (15 atoms, 18 k-points): 11 s on 16 vCPUs (AMD EPYC).", "HSE06 DFPT permittivity and Born charges with their ground state (15 atoms, 18 k-points, further k-points of its own for the field's response): 45 s on 16 vCPUs (AMD EPYC).", "Together these used 15 vCPU-minutes."]}}